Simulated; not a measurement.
{"material": "amorphous SiO₂/largely crystalline HfO₂ with an oxide layer of 75% P and 25% La", "family": "dipole layers between amorphous silica and largely crystalline hafnia", "design": {"dopant": "La", "codopant": "P", "share": 75}, "added_cations_1e14_per_cm2": {"La": 1.81, "P": 5.44}, "method": "Learned potentials made this structure. NEP89 quenched the two films, and PET-MAD relaxed them, and then, with every mass set to 25 u, melted the middle of the stack at 5000 K, held it at 3200 K for 4.5 ps, cooled it to 1400 K in 9 ps and then to 100 K, and relaxed it. r²SCAN at 500 eV (PAW, Γ point, dipole correction) then relaxed it for up to 12 steps, towards 0.12 eV/Å. Atoms tagged 0 stayed where the potentials put them, and those tagged 2 moved as one body. The undoped stacks' and crystalline oxides' values were calculated beforehand in the DFT code, with the same PAW files. A threshold shift is the vacuum step of a blank, which is the same stack with a layer of HfO₂, less this stack's. In trials with P alone, no chain of bonds joined the silica to the hafnia in 3 of 16 cells. The shift of such a cell is that of two separate faces with the oxide between them, and not of a bonded gate stack.", "check_against_measurements": "This method missed its check: for six elements, differences between mean shifts were 0.32 V off, where 0.25 was allowed and predicting no change gives 0.44. That supports a large change's direction, and not its size. The other quantities are unchecked. No measured shift was compared for P.", "limits": "There is no silicon channel, gate metal or fixed charge, and the layer was put at the interface by hand. The potentials have no explicit long-range electrostatics. PET-MAD's energies favour large dipoles more than r²SCAN's do, so it probably exaggerates differences between layers. The slab's free faces can set its gap. The melt's height is fixed by an assumed volume for each oxide, which the added thickness mostly repeats.", "note": "This is one small glass. Its step scatters from glass to glass by 0.6 to 1.2 V, depending on the layer, so only the mean of many is a prediction. A state's shares are as the DFT code divides it among the atoms, and another division would give other shares.", "zero_of_the_shifts": "The blank only adds HfO₂ to HfO₂, which should shift nothing, yet its vacuum step lies 0.26 ± 0.05 V from that of the stack with no layer, for an unknown cause. So the zero of these shifts is unsure by about that much, and those from the blank were mostly more negative than the measured ones.", "threshold_shift_of_all_cells_V": {"mean": -0.51, "standard_error": 0.103, "cells": 127, "mean_from_the_stack_with_no_layer": -0.246}, "r2SCAN": {"vacuum_step_hafnia_less_silica_eV": 1.427, "slab_gap_eV": 1.597, "highest_filled_state_shares": {"Si": 0.0, "O": 0.95, "Hf": 0.05, "P": 0.0, "La": 0.0}, "lowest_empty_state_shares": {"Si": 0.47, "O": 0.53, "Hf": 0.0, "P": 0.0, "La": 0.0}, "threshold_shift_V": -3.519, "largest_force_left_eV_per_angstrom": 0.038, "dopants": {"La": {"effective_coordination_number": 5.75, "oxygen_bond_angstrom": 2.442, "share_of_its_oxygens_on_Si": 0.08, "share_of_its_oxygens_on_Hf": 0.58}, "P": {"effective_coordination_number": 3.93, "oxygen_bond_angstrom": 1.533, "share_of_its_oxygens_on_Si": 0.13, "share_of_its_oxygens_on_Hf": 0.65}}, "Si_O_Si_bridges": 44, "oxygens_on_one_Si": 7, "O_O_bonds": 0}, "structure_from_the_learned_potentials": {"cell_angstrom": [10.5, 10.5, 30.0], "elements": "Si O Si Si Si O O O O Si O O Si O O O O O Si O O Si O O Si Si O Si O Si O O O O Si O O Si O Si O O O Si Si O Si Si Si O Si O O O Si O O O O O O O O Si O O O O O Si O O O Hf Hf Hf Hf Hf Hf O Hf O Hf O O O O O Hf Hf O O O O Hf O O O Hf O O O O O Hf O O O O Hf Hf Hf Hf O O O O O O O O Hf O Hf O O O Hf O O O O Hf O O O O Hf O Hf O O Hf O O O P O O P O O O P P O La P O La O O O O O O O O O P", "tags": "11110110001110111110001100100110001001000111100100111100011001000011011112122121111121212221122221111212121121221211221111211221112211222222122211111111111111111111111111", "positions_angstrom": [[8.955, 7.857, 14.273], [0.468, 9.914, 16.786], [7.824, 9.072, 11.875], [2.646, 7.886, 9.272], [8.864, 7.868, 6.277], [9.858, 2.164, 11.784], [2.21, 7.555, 10.792], [5.533, 2.681, 6.615], [7.373, 4.471, 5.975], [2.384, 2.802, 8.83], [3.812, 8.976, 12.258], [9.343, 4.049, 10.223], [5.215, 5.119, 11.762], [10.433, 10.126, 8.506], [5.17, 10.368, 10.41], [8.665, 1.32, 9.621], [8.73, 8.042, 12.65], [3.265, 1.621, 9.58], [7.916, 7.406, 9.248], [9.747, 3.645, 5.326], [7.304, 3.575, 8.419], [9.928, 2.061, 5.706], [6.533, 5.656, 12.631], [10.441, 7.273, 14.38], [4.35, 5.27, 8.735], [6.373, 3.944, 7.125], [3.166, 9.418, 9.179], [0.784, 9.171, 7.493], [3.167, 4.187, 8.615], [3.111, 7.503, 12.163], [0.771, 4.253, 12.177], [6.188, 0.344, 5.596], [8.029, 0.079, 7.441], [1.421, 7.861, 8.179], [0.134, 3.42, 11.017], [2.064, 2.247, 7.367], [4.922, 0.519, 7.948], [5.855, 2.27, 12.684], [10.311, 8.581, 6.356], [8.949, 4.845, 6.107], [3.718, 6.763, 8.814], [2.299, 7.257, 13.499], [6.226, 4.999, 15.116], [8.532, 4.483, 8.959], [4.083, 0.252, 9.285], [1.906, 10.106, 6.81], [2.13, 1.106, 6.234], [8.514, 1.444, 11.228], [5.07, 1.144, 6.448], [5.334, 5.141, 7.466], [5.0, 10.017, 11.986], [6.347, 9.236, 12.45], [4.861, 0.958, 12.684], [7.856, 5.894, 9.561], [7.746, 10.481, 5.836], [3.649, 1.097, 5.65], [9.071, 6.394, 5.602], [5.254, 5.076, 10.107], [7.091, 2.105, 11.6], [9.815, 1.931, 7.335], [0.899, 1.515, 5.235], [6.459, 2.332, 14.143], [9.45, 4.824, 7.664], [9.256, 0.728, 8.274], [8.181, 7.773, 7.762], [7.981, 8.925, 5.396], [4.119, 6.25, 12.063], [8.602, 10.447, 11.795], [8.751, 1.072, 5.118], [1.435, 7.754, 14.755], [7.656, 8.511, 10.292], [1.097, 2.982, 9.773], [1.242, 9.267, 20.658], [7.021, 9.153, 24.452], [7.031, 5.598, 20.702], [8.771, 6.569, 23.354], [5.268, 1.317, 23.351], [8.664, 2.398, 19.298], [5.269, 6.567, 23.355], [3.406, 0.489, 18.846], [6.036, 1.949, 16.028], [7.423, 3.725, 20.183], [3.45, 5.983, 20.546], [7.933, 5.409, 17.445], [1.768, 10.448, 24.822], [8.712, 1.281, 21.235], [0.024, 5.16, 22.874], [3.0, 3.934, 20.335], [0.02, 9.156, 24.453], [1.769, 6.567, 23.358], [0.016, 10.41, 22.869], [1.944, 1.03, 21.206], [2.376, 5.795, 18.757], [3.517, 10.405, 22.867], [0.02, 3.904, 24.455], [7.02, 2.43, 23.063], [1.767, 2.754, 24.879], [0.172, 2.523, 19.858], [5.854, 5.304, 17.279], [10.149, 4.973, 18.668], [5.983, 9.071, 19.606], [8.771, 8.005, 24.88], [2.364, 3.248, 17.467], [5.269, 10.446, 24.824], [7.155, 10.372, 20.731], [0.02, 7.686, 23.063], [2.139, 4.125, 15.109], [7.775, 1.057, 16.333], [8.767, 10.446, 24.828], [3.212, 9.97, 20.754], [8.771, 1.318, 23.353], [3.52, 9.153, 24.452], [1.45, 3.925, 19.1], [1.769, 8.007, 24.882], [7.405, 7.079, 19.388], [9.023, 3.171, 17.459], [7.021, 10.403, 22.868], [3.519, 7.68, 23.066], [5.292, 6.475, 21.319], [8.844, 6.397, 21.273], [1.607, 6.546, 21.246], [2.049, 7.611, 18.105], [0.019, 2.438, 23.06], [10.337, 7.665, 20.643], [4.088, 2.684, 15.698], [7.02, 7.68, 23.064], [8.766, 5.196, 24.825], [8.886, 10.148, 16.97], [9.015, 9.254, 20.778], [10.058, 5.01, 16.129], [5.27, 2.754, 24.877], [3.516, 5.153, 22.872], [0.031, 0.417, 20.631], [5.195, 0.736, 21.175], [7.017, 5.154, 22.869], [3.518, 2.431, 23.064], [5.267, 5.195, 24.827], [3.518, 3.902, 24.455], [8.771, 2.754, 24.881], [1.767, 1.319, 23.349], [9.552, 0.496, 18.773], [5.27, 8.005, 24.878], [7.02, 3.902, 24.453], [1.769, 5.197, 24.834], [4.998, 3.587, 12.236], [5.323, 5.1, 19.264], [3.142, 3.775, 16.174], [0.212, 7.745, 18.732], [7.606, 8.9, 17.758], [3.628, 10.468, 17.398], [7.778, 6.756, 14.574], [2.581, 0.63, 16.384], [8.365, 4.432, 13.784], [1.265, 0.073, 15.677], [6.612, 8.094, 18.587], [6.994, 1.217, 19.274], [0.06, 3.579, 14.312], [9.294, 4.709, 17.388], [0.607, 1.228, 14.999], [5.089, 2.681, 19.617], [8.782, 9.134, 15.182], [1.657, 9.434, 14.684], [6.052, 3.261, 17.49], [1.838, 7.202, 16.173], [5.652, 7.365, 17.651], [3.338, 8.068, 19.849], [3.96, 4.995, 16.635], [3.391, 9.002, 17.306], [4.993, 0.406, 16.912], [7.24, 5.38, 14.058]]}, "structure_after_r2SCAN": {"cell_angstrom": [10.5, 10.5, 30.0], "elements": "Si O Si Si Si O O O O Si O O Si O O O O O Si O O Si O O Si Si O Si O Si O O O O Si O O Si O Si O O O Si Si O Si Si Si O Si O O O Si O O O O O O O O Si O O O O O Si O O O Hf Hf Hf Hf Hf Hf O Hf O Hf O O O O O Hf Hf O O O O Hf O O O Hf O O O O O Hf O O O O Hf Hf Hf Hf O O O O O O O O Hf O Hf O O O Hf O O O O Hf O O O O Hf O Hf O O Hf O O O P O O P O O O P P O La P O La O O O O O O O O O P", "tags": "11110110001110111110001100100110001001000111100100111100011001000011011112122121111121212221122221111212121121221211221111211221112211222222122211111111111111111111111111", "positions_angstrom": [[8.956, 7.722, 14.178], [0.397, 9.83, 16.76], [7.88, 9.06, 11.87], [2.643, 7.882, 9.278], [8.864, 7.868, 6.277], [9.853, 2.176, 11.761], [2.186, 7.54, 10.784], [5.533, 2.681, 6.615], [7.373, 4.471, 5.975], [2.384, 2.802, 8.83], [3.868, 8.856, 12.221], [9.348, 4.064, 10.21], [5.189, 5.035, 11.728], [10.433, 10.126, 8.506], [5.174, 10.312, 10.392], [8.674, 1.3, 9.626], [8.763, 7.952, 12.549], [3.265, 1.612, 9.569], [7.928, 7.421, 9.253], [9.747, 3.645, 5.326], [7.304, 3.575, 8.419], [9.928, 2.061, 5.706], [6.511, 5.602, 12.521], [10.412, 7.066, 14.266], [4.35, 5.27, 8.735], [6.373, 3.944, 7.125], [3.16, 9.413, 9.162], [0.784, 9.171, 7.493], [3.167, 4.187, 8.615], [3.1, 7.417, 12.154], [0.786, 4.267, 12.143], [6.188, 0.344, 5.596], [8.029, 0.079, 7.441], [1.421, 7.861, 8.179], [0.139, 3.43, 11.005], [2.064, 2.247, 7.367], [4.922, 0.519, 7.948], [5.836, 2.193, 12.67], [10.311, 8.581, 6.356], [8.949, 4.845, 6.107], [3.718, 6.763, 8.814], [2.309, 7.174, 13.49], [6.117, 4.942, 14.971], [8.524, 4.493, 8.964], [4.087, 0.24, 9.291], [1.906, 10.106, 6.81], [2.13, 1.106, 6.234], [8.522, 1.416, 11.241], [5.07, 1.144, 6.448], [5.334, 5.141, 7.466], [5.019, 9.942, 11.972], [6.396, 9.218, 12.425], [4.832, 0.883, 12.651], [7.842, 5.908, 9.536], [7.746, 10.481, 5.836], [3.649, 1.097, 5.65], [9.071, 6.394, 5.602], [5.261, 5.023, 10.073], [7.072, 2.028, 11.573], [9.815, 1.931, 7.335], [0.899, 1.515, 5.235], [6.454, 2.229, 14.115], [9.45, 4.824, 7.664], [9.256, 0.728, 8.274], [8.181, 7.773, 7.762], [7.981, 8.925, 5.396], [4.048, 6.13, 11.988], [8.67, 10.432, 11.828], [8.751, 1.072, 5.118], [1.366, 7.62, 14.716], [7.719, 8.565, 10.257], [1.08, 2.974, 9.743], [1.003, 9.129, 20.484], [6.76, 9.005, 24.349], [6.799, 5.445, 20.612], [8.51, 6.421, 23.25], [5.007, 1.169, 23.247], [8.461, 2.268, 19.176], [5.008, 6.418, 23.251], [3.21, 0.396, 18.74], [5.952, 1.775, 15.988], [7.232, 3.59, 20.079], [3.203, 5.852, 20.456], [7.821, 5.277, 17.218], [1.506, 10.3, 24.718], [8.474, 1.151, 21.114], [-0.237, 5.012, 22.771], [2.786, 3.786, 20.193], [-0.241, 9.008, 24.35], [1.508, 6.419, 23.254], [-0.245, 10.261, 22.766], [1.71, 0.89, 21.104], [2.156, 5.676, 18.643], [3.256, 10.256, 22.763], [-0.241, 3.755, 24.352], [6.759, 2.282, 22.96], [1.506, 2.606, 24.775], [-0.014, 2.353, 19.692], [5.737, 5.178, 17.196], [9.934, 4.806, 18.605], [5.871, 8.916, 19.422], [8.51, 7.856, 24.777], [2.263, 3.117, 17.323], [5.008, 10.298, 24.72], [6.939, 10.224, 20.624], [-0.241, 7.538, 22.96], [2.101, 3.982, 14.949], [7.66, 0.838, 16.265], [8.506, 10.298, 24.724], [2.989, 9.867, 20.674], [8.51, 1.17, 23.249], [3.259, 9.005, 24.348], [1.272, 3.768, 18.948], [1.508, 7.859, 24.778], [7.178, 6.835, 19.2], [8.868, 3.022, 17.308], [6.76, 10.255, 22.764], [3.258, 7.531, 22.962], [5.048, 6.311, 21.209], [8.58, 6.277, 21.17], [1.357, 6.409, 21.131], [1.832, 7.525, 18.085], [-0.242, 2.289, 22.957], [10.086, 7.524, 20.538], [4.025, 2.54, 15.586], [6.759, 7.532, 22.96], [8.505, 5.047, 24.721], [8.789, 9.953, 16.909], [8.76, 9.109, 20.671], [10.035, 4.854, 16.083], [5.008, 2.606, 24.774], [3.254, 5.004, 22.768], [-0.197, 0.28, 20.537], [4.929, 0.561, 21.04], [6.756, 5.006, 22.766], [3.257, 2.282, 22.96], [5.006, 5.047, 24.724], [3.257, 3.754, 24.351], [8.51, 2.606, 24.777], [1.506, 1.171, 23.246], [9.323, 0.335, 18.679], [5.009, 7.857, 24.774], [6.758, 3.753, 24.349], [1.508, 5.048, 24.73], [4.979, 3.5, 12.185], [5.138, 4.941, 19.133], [3.068, 3.631, 16.049], [-0.045, 7.583, 18.618], [7.503, 8.653, 17.576], [3.489, 10.338, 17.321], [7.73, 6.683, 14.462], [2.503, 0.499, 16.242], [8.304, 4.354, 13.696], [1.154, -0.044, 15.603], [6.461, 7.917, 18.413], [6.787, 1.086, 19.17], [-0.002, 3.477, 14.265], [9.163, 4.554, 17.278], [0.498, 1.102, 14.91], [4.892, 2.532, 19.492], [8.819, 9.022, 15.049], [1.501, 9.3, 14.609], [5.977, 3.125, 17.381], [1.719, 7.082, 16.142], [5.476, 7.238, 17.461], [3.138, 7.942, 19.778], [3.87, 4.856, 16.507], [3.229, 8.878, 17.245], [4.872, 0.264, 16.872], [7.182, 5.307, 13.973]]}, "run_times": ["melt and quench of 2 cells with the learned potential PET-MAD, 64 runs (170 atoms): 2,454 to 5,757 s each on 4 vCPUs (AMD EPYC, Intel Xeon).", "r²SCAN relaxation, 128 runs (170 atoms): 108 to 1,222 s each on 16 vCPUs (AMD EPYC, Intel Xeon).", "HSE06 single point, 4 runs (170 atoms): 408 to 921 s each on 16 vCPUs (AMD EPYC, Intel Xeon)."]}